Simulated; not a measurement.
{"material": "amorphous Ta₄₁Zr₂₉Hf₂₄Y₆ oxide", "family": "amorphous high-κ oxides", "design": {"base": "Ta", "second": "Zr", "second_percent": 29, "third": "Y", "third_percent": 6, "fourth": "Hf", "fourth_percent": 24, "nitrogen": 0}, "nominal_atomic_percent": {"Hf": 7.56, "O": 68.5, "Ta": 12.91, "Y": 1.89, "Zr": 9.13}, "method": "One cell of this glass, which learned potentials quenched from the melt and DFT then relaxed. One cell's values scatter about the glass's. Springs kept the hot anions from pairing. So fast a quench leaves more disorder than a real glass has, and the composition may really crystallise or unmix. VASP then calculated the cells in r²SCAN+rVV10 at one k-point, without spin. A cell counts as relaxed if no force is over 0.15 eV/Å. A learned potential proposes how the ions follow a strain or a field, and directions in which it slides are pinned. That can leave one cell's modulus a fifth too high. The moduli are Voigt's averages, an upper bound. Neighbours are counted within 1.32 times the cation's usual distance to its three nearest anions, and their means are over the cations. The mean bond length averages each kind of bond's median. The formation energy is from the elements' crystals and molecules, whose runs had their own cutoff and k-meshes, with no correction. The electrons' responses are plain r²SCAN's. The spectrum is of independent electrons on a finer mesh, with the empty bands raised by HSE06's shift. Tauc's line is fitted where α is 30,000 to 200,000 per cm, and no gap is given where it ends well below the cells' lowest transitions. The index is at 633 nm, from ε∞ in a finite field, with that spectrum's dispersion.", "check_against_measurements": {"summary": "Against measurements on dense films and bulk glasses of oxides and oxynitrides, this method's mean error, and its root-mean-square error in a change, were: density 1% low and 5% (45 cases); Young's modulus 18% low and 21% (29 cases); index 1% high and 3% (34 cases); dielectric constant κ 3% low and 37% (76 cases); Tauc gap 13% low and 23% (31 cases, and 1 with no value). Over amorphous materials of all sorts, they were 1% high and 2% for 50 bond lengths, and 1% high and 13% for 53 coordination numbers. No formation energy or thermal conductivity was compared.", "properties": {"density": {"bar": "met", "least_change_taken_as_resolved": "12%"}, "Young's modulus": {"bar": "missed, with an error in a change of 21% (23% among films), against a bar of 11% and 64% for predicting no change", "least_change_taken_as_resolved": "26%"}, "refractive index": {"bar": "missed, with an error in a change of 4.1% among films, against a bar of 3.5% and 19% for predicting no change", "least_change_taken_as_resolved": "7%"}, "dielectric constant κ": {"bar": "missed, with an error in a change of 37% (45% among films), against a bar of 15% and 90% for predicting no change", "least_change_taken_as_resolved": "57%"}, "Tauc gap": {"bar": "missed, with an error in a change of 23%, against a bar of 9% and 39% for predicting no change", "least_change_taken_as_resolved": "26%"}, "mean bond length": {"bar": "missed, with an error in a change of 2.7% among films, against a bar of 2% and 22% for predicting no change", "least_change_taken_as_resolved": "4%"}, "mean coordination number": {"bar": "missed, with an error in a change of 13% (15% among films), against a bar of 10% and 69% for predicting no change", "least_change_taken_as_resolved": "17%"}}}, "atoms_in_the_cell": {"Hf": 7, "O": 70, "Ta": 14, "Y": 2, "Zr": 9}, "density_g_per_cm3": 7.804, "youngs_modulus_gpa": 144.302, "mean_coordination": 6.406, "mean_bond_length_angstrom": 2.089, "formation_energy_ev_per_atom": -3.406, "static_dielectric_constant": 21.953, "refractive_index": 2.178, "tauc_gap_ev": 4.591, "bulk_modulus_gpa": 123.656, "shear_modulus_gpa": 55.267, "electronic_dielectric_constant": 4.567, "hse06_gap_between_levels_at_gamma_ev": 4.415, "failures": [], "structure_from_the_learned_potential": {"cubic_cell_side_angstrom": 10.82, "positions_angstrom": {"Hf": [[1.638, 3.114, 5.689], [1.237, 6.48, 3.733], [6.01, 5.057, 0.164], [9.179, 10.251, 3.121], [7.107, 7.774, 2.509], [10.388, 1.571, 1.221], [5.978, 0.426, 8.198]], "O": [[10.731, 10.333, 1.582], [0.726, 4.006, 7.561], [9.379, 3.472, 0.812], [4.633, 8.268, 6.005], [2.183, 0.185, 9.152], [8.998, 3.002, 7.937], [9.068, 6.871, 2.895], [2.101, 0.671, 0.746], [1.508, 6.112, 10.674], [8.199, 0.821, 0.561], [0.198, 5.196, 2.296], [6.207, 8.507, 0.638], [7.002, 0.461, 3.385], [7.472, 6.083, 1.239], [10.279, 1.745, 9.998], [8.528, 4.394, 3.328], [3.065, 3.023, 4.23], [3.465, 4.989, 7.655], [0.229, 9.569, 7.459], [6.493, 2.341, 8.733], [6.323, 6.613, 9.524], [5.623, 2.677, 3.461], [1.416, 1.216, 4.487], [2.467, 7.74, 4.497], [9.665, 6.485, 8.431], [2.565, 10.05, 2.799], [7.977, 8.939, 4.065], [9.807, 6.49, 0.295], [10.387, 3.377, 5.216], [4.198, 6.435, 10.797], [2.385, 9.965, 6.052], [5.989, 0.191, 10.556], [2.735, 5.419, 2.764], [5.487, 8.595, 3.547], [1.371, 6.762, 8.243], [5.285, 1.806, 6.654], [8.306, 9.211, 1.518], [2.161, 3.885, 10.082], [6.54, 6.997, 6.97], [0.99, 8.769, 10.195], [3.508, 3.232, 1.751], [6.668, 9.095, 9.011], [7.001, 6.623, 4.418], [9.348, 0.317, 6.262], [1.601, 5.152, 5.358], [4.43, 0.849, 1.477], [0.505, 1.562, 6.815], [3.857, 7.335, 8.509], [5.38, 5.22, 2.095], [8.467, 8.556, 6.755], [1.065, 2.589, 2.042], [10.414, 6.612, 5.02], [10.675, 9.738, 4.365], [2.967, 2.649, 7.194], [8.759, 5.233, 6.369], [4.257, 1.66, 9.224], [9.443, 1.349, 2.95], [4.575, 5.281, 4.895], [4.305, 0.497, 4.308], [7.727, 4.552, 9.749], [9.233, 9.052, 9.636], [1.165, 7.855, 2.096], [7.626, 2.292, 5.438], [4.606, 4.267, 9.676], [4.427, 9.874, 8.808], [6.415, 10.507, 6.209], [6.633, 3.1, 0.651], [5.948, 4.571, 7.297], [8.043, 0.328, 8.736], [3.474, 9.176, 0.157]], "Ta": [[9.18, 5.196, 1.613], [7.658, 9.833, 10.6], [1.577, 9.397, 1.247], [0.711, 10.738, 5.675], [5.134, 8.148, 9.852], [9.299, 2.307, 6.266], [4.331, 4.317, 3.308], [3.049, 5.609, 9.467], [6.013, 1.302, 4.841], [3.693, 0.274, 10.435], [4.674, 3.217, 7.959], [9.209, 9.809, 7.786], [0.084, 7.151, 9.817], [8.675, 5.81, 4.503]], "Y": [[1.298, 2.199, 8.842], [2.362, 9.102, 8.137]], "Zr": [[1.817, 4.3, 1.294], [7.652, 5.674, 8.084], [2.842, 1.433, 2.798], [8.239, 2.538, 9.829], [6.682, 8.545, 5.582], [6.336, 1.446, 1.633], [0.134, 5.671, 6.864], [3.734, 9.229, 4.369], [4.699, 6.263, 6.6]]}}, "structure_relaxed_by_dft": {"cubic_cell_side_angstrom": 10.789, "positions_angstrom": {"Hf": [[1.635, 3.122, 5.66], [1.23, 6.458, 3.719], [5.982, 5.04, 0.161], [9.135, 10.215, 3.127], [7.075, 7.732, 2.498], [10.365, 1.563, 1.236], [5.97, 0.424, 8.185]], "O": [[10.686, 10.291, 1.591], [0.719, 4.002, 7.536], [9.383, 3.443, 0.794], [4.624, 8.25, 6.004], [2.19, 0.208, 9.118], [8.981, 2.988, 7.918], [9.044, 6.829, 2.885], [2.089, 0.664, 0.747], [1.478, 6.109, 10.615], [8.188, 0.803, 0.575], [0.189, 5.176, 2.289], [6.202, 8.483, 0.627], [6.993, 0.438, 3.389], [7.451, 6.079, 1.208], [10.255, 1.705, 9.972], [8.454, 4.348, 3.273], [3.066, 3.025, 4.214], [3.423, 4.967, 7.637], [0.231, 9.576, 7.439], [6.486, 2.333, 8.712], [6.289, 6.582, 9.487], [5.612, 2.67, 3.454], [1.413, 1.222, 4.466], [2.447, 7.719, 4.506], [9.611, 6.463, 8.398], [2.561, 10.024, 2.796], [7.96, 8.882, 4.058], [9.775, 6.487, 0.292], [10.366, 3.41, 5.156], [4.167, 6.434, 10.78], [2.391, 9.947, 6.033], [5.981, 0.189, 10.523], [2.725, 5.398, 2.765], [5.469, 8.556, 3.53], [1.349, 6.789, 8.213], [5.266, 1.791, 6.642], [8.293, 9.162, 1.525], [2.137, 3.862, 10.059], [6.523, 6.961, 6.945], [1.013, 8.779, 10.17], [3.516, 3.227, 1.732], [6.656, 9.071, 8.966], [6.973, 6.584, 4.406], [9.3, 0.329, 6.22], [1.619, 5.156, 5.357], [4.427, 0.838, 1.477], [0.475, 1.577, 6.774], [3.839, 7.32, 8.489], [5.369, 5.262, 2.09], [8.468, 8.508, 6.722], [1.074, 2.575, 2.058], [10.368, 6.575, 4.998], [10.65, 9.695, 4.356], [2.952, 2.626, 7.159], [8.734, 5.173, 6.348], [4.262, 1.668, 9.211], [9.418, 1.35, 2.965], [4.575, 5.266, 4.885], [4.295, 0.497, 4.308], [7.714, 4.546, 9.737], [9.229, 8.987, 9.602], [1.167, 7.822, 2.091], [7.598, 2.311, 5.42], [4.572, 4.264, 9.658], [4.423, 9.857, 8.786], [6.43, 10.479, 6.199], [6.614, 3.099, 0.662], [5.913, 4.549, 7.284], [8.031, 0.318, 8.74], [3.487, 9.152, 0.159]], "Ta": [[9.143, 5.177, 1.592], [7.653, 9.786, 10.572], [1.566, 9.374, 1.245], [0.714, 10.709, 5.651], [5.112, 8.13, 9.823], [9.284, 2.334, 6.226], [4.341, 4.305, 3.294], [3.014, 5.61, 9.45], [6.001, 1.286, 4.852], [3.697, 0.283, 10.418], [4.643, 3.204, 7.947], [9.172, 9.799, 7.739], [0.035, 7.189, 9.771], [8.637, 5.746, 4.481]], "Y": [[1.274, 2.199, 8.817], [2.355, 9.092, 8.111]], "Zr": [[1.808, 4.286, 1.289], [7.633, 5.644, 8.057], [2.843, 1.435, 2.798], [8.231, 2.529, 9.804], [6.671, 8.501, 5.574], [6.337, 1.435, 1.636], [0.137, 5.673, 6.834], [3.723, 9.199, 4.359], [4.664, 6.239, 6.588]]}}, "run_times": ["melt and quench on the learned potential PET-MAD-S 1.6 (with VASP's single points, to correct its pressure), 6 runs (98 to 102 atoms): 6,001 to 6,457 s each on 4 vCPUs (AMD EPYC).", "r²SCAN+rVV10 relaxation in VASP, 6 runs (98 to 102 atoms): 452 to 2,292 s each on 16 vCPUs (AMD EPYC).", "r²SCAN response to a field in VASP, 4 runs (98 to 102 atoms): 874 to 2,245 s each on 16 vCPUs (AMD EPYC, Intel Xeon).", "r²SCAN+rVV10 force constants in VASP, 4 runs (98 to 102 atoms): 384 to 741 s each on 16 vCPUs (AMD EPYC, Intel Xeon).", "r²SCAN+rVV10 elastic constants in VASP, 6 runs (98 to 102 atoms): 531 to 1,537 s each on 16 vCPUs (AMD EPYC).", "HSE06 levels in VASP, 4 runs (98 to 102 atoms): 188 to 334 s each on 16 vCPUs (AMD EPYC, Intel Xeon).", "r²SCAN optical spectrum in VASP, 4 runs (98 to 102 atoms): 578 to 980 s each on 16 vCPUs (AMD EPYC, Intel Xeon)."]}